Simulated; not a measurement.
{"formula": "Mg3Hg", "space_group": "R32", "property": "Bader charges", "method": {"name": "r²SCAN, with Bader's analysis of the density", "program": "our DFT code", "known_error": "In our tests on over 100 crystals, our DFT code's and VASP's mean charges of an element differed by 0.01 e in the median, and by about 0.3 e at most, in perchlorates, where our DFT code's match a calculation with all the electrons."}, "notes": ["Sites are numbered by element in the order of the structure's list, and are given only where an element's atoms differ by 0.05 e or more.", "A Bader charge is not an oxidation state: in a salt it's usually smaller, and in an alloy it also counts how the atoms share the space.", "Our own script averages the atoms' charges, and gives any maximum of the density on a bond between two like atoms of a non-metal or metalloid to those atoms.", "Electrons between the atoms, as in an electride, count as an atom's unless the density has a maximum there.", "The values leave out spin–orbit coupling.", "The remaining notes are on the crystal's structure and ground state.", "A real form can lie above another if it is made at high pressure or temperature. DFT can also misrank two forms, as r²SCAN puts rutile above anatase, and hcp Co above bcc."], "caution": "The crystal's structure or ground state is in some doubt; see the notes after the results.", "values": {"mean_charges_e": {"Mg": 1.3, "Hg": -3.89}, "charges_of_unlike_sites_e": {"Mg1": 1.0, "Mg2": 1.33, "Mg3": 1.2, "Mg4": 1.35, "Mg5": 1.36, "Hg1": -4.32, "Hg2": -3.45}, "mean_basin_volumes_Å3": {"Mg": 9.7, "Hg": 57.3}}, "structure": {"cell": {"a": 8.256, "c": 26.344}, "sites": [["Mg", "6c", 0, 0, 0.0559], ["Mg", "6c", 0, 0, 0.1788], ["Mg", "6c", 0, 0, 0.3646], ["Mg", "18f", 0.0054, 0.7497, 0.7245], ["Mg", "18f", 0.028, 0.3018, 0.5561], ["Hg", "9d", 0.32, 0, 0], ["Hg", "9e", 0.6722, 0, 0.5]], "relaxed_in": "r²SCAN", "starting_structure": "a calculated one from the Materials Project"}, "ground_state": {"method": "r²SCAN", "program": "our DFT code", "energy_above_hull_meV_per_atom": 39, "magnetic_order": "none"}, "notes_on_the_results": {"notes": ["The remaining notes are on the crystal's structure and ground state.", "Another structure of this formula, one from the Materials Project in space group P6_3/mmc, lies 25 meV per atom below the crystal."]}, "run_times": {"this_property": ["Our DFT code, r²SCAN single point with Bader charges (24 atoms, 196 k-points): 51 s on 16 vCPUs (Intel Xeon)."]}}